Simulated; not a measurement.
{"formula": "CeAu4Zn2", "space_group": "I4/mmm", "property": "Mössbauer parameters", "of": {"nucleus": "197Au"}, "method": {"name": "r²SCAN", "program": "dft", "known_error": "Those of linear gold(I) were 11 to 38% too small, and those of square-planar gold(III) up to 1.9 mm/s off, most of all where the measured one is near zero. These runs use the DFT code's usual PAW data, as the ground state did."}, "notes": ["The hyperfine field rests on the calculated magnetic order, leaves out its orbital and dipolar parts, which can be as large, and isn't given as a value. It has hardly been tested at this nucleus, and may be several times off.", "Spin–orbit coupling is left out, which can move the gradients at and beside Ce and Au. In our tests it moved some heavy elements' by next to nothing, and Bi's in Bi₂Se₃ by over half.", "The gradients are those of the magnetic state, whose order, uneven filling of the orbitals or slight distortion can give a site a gradient or an asymmetry that the structure's symmetry forbids.", "The line was fitted to shifts from −1.47 to +2.45 mm/s, so one outside that range may be further off.", "The remaining notes are on the crystal's structure and ground state.", "r²SCAN leaves the 4f electron of trivalent Ce at the Fermi level, which can make an insulator a metal. A partly filled 4f shell has several states in r²SCAN, and a calculation can end in one that is up to 0.1 eV per atom above the lowest.", "r²SCAN can give a metal moments that are too large, or that the real one lacks, and can choose the wrong order."], "structure": {"cell": {"a": 7.007, "c": 5.343}, "sites": [["Ce", "2a", 0, 0, 0], ["Au", "8h", 0.3017, 0.3017, 0], ["Zn", "4d", 0, 0.5, 0.25]], "relaxed_in": "r²SCAN", "starting_structure": "a calculated one from the Materials Project"}, "values": {"sites": {"Au": {"isomer_shift_mm_per_s": null, "quadrupole_splitting_mm_per_s": 1.52, "Vzz_1e21_V_per_m2": 13.7, "asymmetry": 0.56, "Vzz_axis": "at right angles to c (towards a neighbouring Ce)", "contact_hyperfine_field_T": null}}}, "ground_state": {"method": "r²SCAN", "program": "dft", "energy_above_hull_meV_per_atom": 0, "magnetic_order": "antiferromagnetic"}, "notes_on_the_results": {"notes": ["The parameters are for atoms at rest. Velocities are for the γ ray of 77.3 keV. The splitting has the sign of eQVzz, for the ground level's tabulated quadrupole moment Q of +547 mb (Stone, IAEA, INDC(NDS)-0833, 2021).", "At Au the isomer shift comes out as +3.58 mm/s.", "At Au the calculation gives a contact hyperfine field of size 4.4 T.", "By Löwdin's projections in the DFT code, Au's d orbitals hold 9.69 electrons, and dxy + dx²−y² − (dxz + dyz)/2 − dz² is +0.03, with z along the axis of Vzz. These counts move charge from anions to cations, so they compare only between sites with like neighbours, and to about 0.03 electron. A positive imbalance makes Vzz more positive, but uneven p orbitals, which aren't counted, often outweigh it.", "The isomer shift is against a source in Pt, from the density at the nucleus by a straight line that is fitted to the measured shifts of 12 sites. It misses those by nearly a fifth of their range, so the shift isn't given as a value."]}, "run_times": {"this_property": ["r²SCAN single point with electric field gradients, 3 runs (14 atoms, 700 k-points, spin-polarised): 29 s to 2.5 min each on 16 vCPUs (Intel Xeon), summing to 3.9 min.", "r²SCAN search for the lowest filling of the orbitals with electric field gradients (14 atoms, 700 k-points, spin-polarised): 3.4 min on 16 vCPUs (Intel Xeon).", "r²SCAN single point with electric field gradients on a coarser k-mesh as a check, 3 runs (14 atoms, 350 k-points, spin-polarised): 63 s to 4.3 min each on 4 vCPUs (Intel Xeon), summing to 6.4 min.", "r²SCAN search for the lowest filling of the orbitals with electric field gradients on a coarser k-mesh as a check (14 atoms, 350 k-points, spin-polarised): 6.6 min on 4 vCPUs (Intel Xeon).", "r²SCAN single point (14 atoms, 350 k-points, spin-polarised): 45 s on 16 vCPUs (AMD EPYC).", "Together these used 3.0 vCPU-hours."]}}